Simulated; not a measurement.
{"formula": "Np(IO3)4", "space_group": "P4_2/n", "property": "Bader charges", "method": {"name": "r²SCAN+rVV10, with Bader's analysis of the density", "program": "our DFT code", "known_error": "In our tests on over 100 crystals, our DFT code's and VASP's mean charges of an element differed by 0.01 e in the median, and by about 0.3 e at most, in perchlorates, where our DFT code's match a calculation with all the electrons."}, "notes": ["Sites are numbered by element in the order of the structure's list, and are given only where an element's atoms differ by 0.05 e or more.", "A Bader charge is not an oxidation state: in a salt it's usually smaller, and in an alloy it also counts how the atoms share the space.", "Our own script averages the atoms' charges, and gives any maximum of the density on a bond between two like atoms of a non-metal or metalloid to those atoms.", "The values leave out spin–orbit coupling.", "The remaining notes are on the crystal's structure and ground state.", "A partly filled 5f shell has several states in r²SCAN, and a calculation can end in one that is up to 0.1 eV per atom above the lowest, with another gap and another ranking of the magnetic orders.", "The ground state's moments on neptunium are the spins alone, without the orbital moments that spin–orbit coupling brings. The real moments on neptunium, and their order, may be quite different, or they may vanish.", "r²SCAN puts the filled 5f levels of neptunium too high and the empty ones too low, so the real gap may be much wider than r²SCAN's, as it was by 1.5 to 2 eV in our tests of three dioxides.", "With spin–orbit coupling a gap in r²SCAN+rVV10 is usually too narrow, so it needn't be nearer the real one than the gap without.", "r²SCAN+rVV10 can choose the wrong magnetic order, or give one to a crystal that really has none."], "caution": "The crystal's structure or ground state is in some doubt; see the notes after the results.", "structure": {"origin_choice": 2, "cell": {"a": 9.771, "c": 5.297}, "sites": [["Np", "2a", 0.25, 0.25, 0.25], ["I", "8g", 0.0289, 0.7488, 0.22], ["O", "8g", 0.0565, 0.3352, 0.0436], ["O", "8g", 0.0922, 0.326, 0.5514], ["O", "8g", 0.1259, 0.8356, 0.7545]], "relaxed_in": "r²SCAN+rVV10", "starting_structure": "a measured one from the Crystallography Open Database"}, "values": {"mean_charges_e": {"Np": 2.7, "I": 2.71, "O": -1.13}, "charges_of_unlike_sites_e": {"O1": -1.12, "O2": -1.16, "O3": -1.1}, "mean_basin_volumes_Å3": {"Np": 15.5, "I": 16.5, "O": 14.3}}, "ground_state": {"method": "r²SCAN+rVV10", "program": "our DFT code", "energy_above_hull_meV_per_atom": 6, "magnetic_order": "ferromagnetic", "kind_of_order_is_decided_in_this_method": false}, "notes_on_the_results": {"notes": ["The remaining notes are on the crystal's structure and ground state.", "The magnetic order is undecided, since the lowest states are too close to rank with confidence.", "The ground state's band edges weren't searched for again with spin–orbit coupling, so its gap with that may be too wide."]}, "run_times": {"this_property": ["Our DFT code, r²SCAN+rVV10 single point with Bader charges (34 atoms, 72 k-points, spin-polarised): 70 s on 16 vCPUs (AMD EPYC)."]}}